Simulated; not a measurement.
{"material": "amorphous Ga₄₃Sn₄₂Zn₉Al₆ oxide", "nominal_atomic_percent": {"Al": 2.25, "Ga": 16.14, "O": 62.48, "Sn": 15.76, "Zn": 3.38}, "how_its_cells_were_made": "The learned potential PET-MAD-S 1.6 cooled 6 melts of about 98 atoms (starting temperature 3300 to 3600 K) at 72 to 80 K/ps, with its pressure corrected to DFT's, to 45% of their starting temperature, and then to 300 K in a few ps. VASP, in r²SCAN+rVV10 without spin, then relaxed each glass's atoms and volume at 0 K. Springs kept the hot anions from pairing. So fast a quench leaves more disorder than a real glass has, and the composition may really crystallise or unmix.", "cell": "Number 6 of 6. One cell's values scatter about the glass's.", "atoms_in_the_cell": {"Al": 2, "Ga": 16, "O": 60, "Sn": 15, "Zn": 3}, "structure": {"method": "A learned potential's quench, last relaxed in r²SCAN+rVV10 by our DFT code.", "cubic_cell_side_angstrom": 10.588, "positions_angstrom": {"Al": [[8.82, 8.5, 6.56], [7.54, 2.46, 8.28]], "Ga": [[6.59, 8.96, 4.07], [4.08, 5.1, 0.99], [9.89, 1.01, 6.96], [8.96, 3.01, 2.18], [6.55, 0.37, 10.41], [1.45, 6.14, 9.34], [6.53, 3.46, 0.62], [1.54, 3.27, 6.44], [4.47, 8.46, 6.28], [7.05, 0.51, 5.92], [2.65, 1.78, 1.77], [4.55, 8.42, 9.59], [1.77, 8.95, 3.96], [8.66, 10.21, 2.22], [5.67, 5.82, 4.73], [0.98, 8.53, 0.97]], "O": [[0.44, 6.75, 1.15], [9.44, 1.73, 8.74], [2.93, 5.27, 10.08], [3.65, 1.54, 8.35], [4.18, 2.4, 2.69], [7.34, 8.82, 2.28], [1.64, 3.5, 8.24], [1.8, 4.64, 5.15], [6.16, 9.46, 9.39], [6.35, 1.29, 7.53], [5.89, 5.23, 1.37], [6.84, 2.08, 9.89], [9.54, 5.77, 4.83], [6.03, 9.39, 5.89], [0.77, 10.48, 8.05], [0.88, 7.16, 4.07], [3.03, 5.06, 2.48], [5.02, 6.67, 6.27], [10.39, 4.32, 1.98], [7.05, 5.02, 5.76], [3.06, 2.43, 5.66], [8.3, 8.27, 4.84], [8.3, 10.48, 0.35], [10.4, 5.31, 9.54], [8.38, 2.33, 6.58], [7.77, 7.21, 7.33], [2.27, 2.14, 0.04], [5.69, 6.86, 9.05], [7.5, 4.23, 8.35], [4.89, 4.24, 4.67], [2.38, 8.27, 2.28], [2.54, 0.14, 2.47], [4.95, 9.86, 3.51], [3.67, 8.73, 7.95], [7.03, 2.57, 2.23], [1.36, 7.97, 9.57], [0.46, 1.87, 5.88], [2.7, 8.71, 5.61], [0.78, 10.26, 0.28], [9.73, 1.23, 2.2], [5.75, 1.63, 5.11], [10.53, 7.99, 6.55], [4.69, 3.49, 0.18], [5.86, 7.19, 3.6], [9.08, 9.02, 8.63], [8.36, 6.15, 2.44], [4.71, 4.0, 7.76], [10.02, 8.89, 2.27], [0.49, 10.15, 4.47], [9.29, 2.88, 4.06], [1.61, 2.63, 3.13], [5.41, 0.4, 1.24], [8.36, 3.88, 0.53], [8.68, 10.32, 6.46], [3.44, 9.65, 10.42], [8.01, 6.96, 0.09], [4.92, 7.83, 0.87], [7.51, 0.21, 3.82], [1.83, 6.48, 7.48], [10.33, 4.39, 6.82]], "Sn": [[4.71, 2.21, 6.75], [3.98, 9.49, 1.77], [8.76, 4.04, 5.58], [0.62, 6.12, 5.9], [7.46, 7.97, 9.11], [3.21, 3.66, 3.97], [0.24, 1.41, 3.89], [3.34, 3.32, 9.31], [5.79, 1.23, 3.11], [9.87, 10.51, 9.67], [6.64, 7.04, 1.69], [1.63, 8.6, 7.58], [9.47, 7.39, 3.53], [6.19, 5.53, 7.58], [9.44, 5.56, 0.7]], "Zn": [[10.27, 3.63, 8.69], [2.41, 0.44, 9.57], [1.21, 5.58, 2.53]]}}, "density": {"method": "The volume that VASP's r²SCAN+rVV10 gave after the learned potential's quench.", "known_error": "It was 4% from the measured density (root mean square) in 45 oxide glasses and dense films.", "g_per_cm3": 5.74}, "thermal_conductivity": {"method": "Calculated by the harmonic theory of Allen and Feldman, in r²SCAN+rVV10 without spin, by our plane-wave PAW DFT code. That relaxed the cell's atoms again at its volume, to 0.003 eV/Å, and found its force constants by perturbation theory, at 500 eV and Γ. They were interpolated to 4×4×4 wavevectors, with the long-ranged forces of the Born charges. A mode's diffusivity sums its couplings to the others by the heat flux, and we gave that sum's delta function a Gaussian's standard deviation of 1.2 meV, which is four spacings of the lower half of the modes. The modes have Bose–Einstein statistics, and the structure is frozen at every temperature. Anharmonicity, the long free paths of sound waves, any electrons' heat and a film's interfaces are left out.", "known_error": "It usually reads low, and it failed its check on films. For about 55 bulk oxide glasses at room temperature, it gave a median 0.8 of the measured value, and 0.65 to 1.1 for eight in ten. About a quarter of those were measured as diffusivities, which we multiplied by our own heat capacities. For 19 oxide and nitride films the median was 0.8 too, but that range was 0.5 to 1.6, and it predicted the changes between one laboratory's films no better than assuming none. In–Zn and In–Ga–Zn oxides read 0.45 to 0.75, and no oxide of Hf or Zr could be checked. Other temperatures are nearly unchecked, and the cold values can be much lower still, as Si₃N₄'s was at 100 K.", "at_300_k_w_per_m_k": 0.801, "along_x_y_and_z_at_300_k_w_per_m_k": [0.784, 0.777, 0.841], "by_temperature_w_per_m_k": {"100 K": 0.429, "150 K": 0.575, "200 K": 0.676, "250 K": 0.749, "300 K": 0.801, "400 K": 0.866, "500 K": 0.903, "600 K": 0.925}}, "dielectric_response": {"method": "Perturbation theory in r²SCAN+rVV10 by our DFT code, on a shifted 2×2×2 mesh, with the ions' part from the harmonic modes at Γ. One soft mode can dominate that part in a cell.", "known_error": "These weren't themselves checked against measurements. In 356 oxide cells both constants were a median 2% above those of a method in VASP, whose static constant erred by about 25% against measured oxides. That one was 1.6 to 1.8 times too high for five of nine films with much La or Zr, and only 0.4 to 0.6 of the four highest measured constants, those of Nb₂O₅, SrTa₂O₆, LaLuO₃ and a bismuth borate.", "electronic_dielectric_constant": 3.85, "static_dielectric_constant": 13.9, "mean_born_charges_e": {"Al": 3.01, "Ga": 3.04, "O": -2.01, "Sn": 3.94, "Zn": 2.29}}, "run_times": ["r²SCAN+rVV10 relaxation, perturbation theory with a field and Allen–Feldman sums in our DFT code (96 atoms): 521 s on 16 vCPUs (AMD EPYC)."]}